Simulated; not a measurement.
{"material": "amorphous Al₂O₃", "defect": "interstitial Al", "method": "These results are calculated by density functional theory, in the hybrid HSE06 unless a key names another functional. The film is modelled by 6 periodic cells, with no surface, which were chosen from 8 for a low energy and a wide gap. First the learned potential PET-MAD-S 1.6 quenched them from the melt at about 60 K/ps, with springs to keep hot anions from pairing. r²SCAN then aged each by keeping whichever of over 100 local disturbances lowered it, and r²SCAN+rVV10 relaxed it to zero stress. Plain r²SCAN then relaxed its atoms once more. Each site is a random hollow of a cell. The film only relaxes about the defect, and isn't melted or annealed with it. The search can move the defect by a bond or more, and to another place at each charge. Our plane-wave PAW DFT code relaxed each charge at fixed volume and spin, first in r²SCAN (500 eV) from distorted starts and from the neighbouring charges' structures, and then in HSE06 (450 eV) from the best of those, at the k-point (¼, ¼, ¼), with Γ too for the band edges. Spin–orbit coupling and zero-point motion are left out. Charged cells have Kumagai and Oba's correction, and vertical levels that of Gake et al., both in our own code, with the film's dielectric constants from perturbation theory in r²SCAN, at Γ in one to three of its cells.", "known_error": "In our tests, mostly on vacancies, H and main-group guests in oxides and nitrides, a site's thermodynamic level in HSE06 moved by 0.05 eV in VASP at the same structures (root mean square), by 0.2 in a cell four times as large, and by 0.2 with 60% more starts, which moved a mean of six sites by 0.1. Most hardly moved, and a few by 1 eV or more. Those starts moved HSE06's vertical levels by 0.4 eV, and formation energies in both HSE06 and r²SCAN by 0.2, apart from two sites in Si₃N₄. Where we compared them, HSE06's gaps of such cells lay from about 1.5 eV under measured ones (SiO₂ and AlN) to about 1 over (Nb₂O₅), so whether a level near an edge is in a real film's gap isn't settled.", "check_against_measurements": "In HSE06, eleven vertical levels in amorphous oxides were 0.9 eV from measured absorption, photoemission and detrapping energies (root mean square), which misses our bar of 0.6, though an absorption also has the attraction that these leave out. The error in a change was 1.2 eV, against 2.1 for predicting none. HSE06's thermodynamic levels in two silicate glasses failed against redox potentials in melts: under 80% of pairs were in order, and changes were worse than predicting none. A melt compensates each charge and these cells don't, and the errors follow the defect's charge, by about 1 eV for each unit.", "definitions": "A level is the Fermi level at which two relaxed charges are equal in energy, whatever barrier lies between them. A vertical level keeps the atoms of its first charge, and has no attraction between electron and hole. Each method's edges are its own highest filled and lowest empty levels of the same cell with nothing added. They can be tail states, and they and the film's own traps can lie on the miscoordinated atoms that a fast quench leaves. U is the level at which a charge gains an electron less that at which it loses one. It is given only at sites where every carrier is on or beside the defect, so its mean needn't be the difference of the mean levels. A carrier counts as spread if under about half of it lies in a sphere of 15 atoms' volume. So small a cell can't hold a shallow, hydrogen-like state. A state with no unpaired electron is spin-restricted. Each method has its own state of each charge, which is the lowest that it found, except that one with a spread carrier has to be 0.7 eV lower to count, and one with a carrier trapped elsewhere 0.5 eV. Charges that weren't tried can be lower, as the film itself can trap further carriers. A bond is any contact within 0.45 Å of the covalent radii's sum that no third atom bridges at over 80°. Formation energies have the Fermi level at the method's own valence edge, and exchange atoms with fcc Al. They leave out what the glass itself gained, where undoing the defect shows a gain. An atom's spin or share is that in its Voronoi cell.", "charges_tried": ["+3", "+2", "+1"], "site": "4 of 6", "place_angstrom": [1.72, 7.55, 1.11], "the_host_cells_atoms_by_number_of_bonds_in_r2scan": {"Al": {"4": 21, "5": 19, "6": 4}, "O": {"2": 3, "3": 55, "4": 8}}, "structure_before_relaxing_made_from_the_r2scan_host": {"lattice_angstrom": [[10.424, -0.027, -0.093], [-0.027, 10.313, 0.183], [-0.093, 0.183, 10.787]], "positions_angstrom": {"Al1": [9.85, 7.89, 7.23], "Al2": [8.38, 10.27, 3.46], "Al3": [8.18, 6.14, 5.24], "Al4": [0.93, 5.05, 7.98], "Al5": [5.69, 5.9, 3.45], "Al6": [1.79, 2.8, 6.66], "Al7": [2.08, 7.62, 9.2], "Al8": [0.08, 8.21, 1.06], "Al9": [9.79, 3.28, 1.02], "Al10": [8.71, 2.98, 4.95], "Al11": [10.12, 2.55, 9.22], "Al12": [8.47, 6.77, 2.45], "Al13": [10.08, 0.54, 0.66], "Al14": [3.24, 4.98, 10.33], "Al15": [7.33, 9.26, 1.21], "Al16": [2.07, 2.69, 1.3], "Al17": [3.7, 8.1, 3.71], "Al18": [0.57, 10.31, 8.27], "Al19": [4.55, 8.71, 7.82], "Al20": [1.11, 3.77, 4.0], "Al21": [7.0, 4.53, 1.14], "Al22": [7.27, 2.22, 7.83], "Al23": [0.56, 6.94, 4.16], "Al24": [3.09, 0.66, 7.78], "Al25": [1.94, 8.87, 6.0], "Al26": [5.42, 0.74, 9.89], "Al27": [2.8, 9.81, 0.2], "Al28": [8.32, 0.25, 6.35], "Al29": [4.83, 7.76, 10.85], "Al30": [5.78, 5.76, 9.36], "Al31": [1.36, 9.85, 2.83], "Al32": [8.49, 5.01, 8.98], "Al33": [4.83, 2.98, 2.82], "Al34": [5.96, 4.3, 5.68], "Al35": [7.58, 2.14, 2.01], "Al36": [8.29, 9.9, 9.42], "Al37": [4.92, 10.07, 2.38], "Al38": [0.58, 5.84, 0.12], "Al39": [6.44, 8.54, 5.09], "Al40": [7.16, 7.53, 7.83], "Al41": [3.32, 6.19, 6.44], "Al42": [2.79, 5.4, 2.52], "Al43": [4.75, 3.17, 8.2], "Al44": [2.83, 1.24, 3.98], "O45": [5.56, 4.17, 3.92], "O46": [1.97, 10.01, 4.57], "O47": [4.52, 1.31, 3.33], "O48": [7.72, 4.46, 5.35], "O49": [6.88, 5.97, 2.14], "O50": [10.33, 3.52, 5.09], "O51": [4.58, 10.24, 8.76], "O52": [5.96, 8.41, 6.79], "O53": [3.22, 9.2, 2.4], "O54": [8.24, 1.85, 3.64], "O55": [3.39, 2.39, 7.51], "O56": [9.81, 0.73, 9.14], "O57": [4.82, 5.53, 5.99], "O58": [9.09, 9.28, 0.43], "O59": [5.7, 8.5, 1.32], "O60": [8.51, 8.28, 8.72], "O61": [3.24, 8.37, 10.4], "O62": [0.69, 3.5, 2.28], "O63": [7.19, 5.14, 10.3], "O64": [3.4, 7.29, 7.88], "O65": [0.7, 7.7, 10.39], "O66": [2.95, 3.34, 10.73], "O67": [8.33, 1.98, 6.3], "O68": [3.35, 9.64, 6.79], "O69": [8.52, 3.22, 8.68], "O70": [0.81, 8.07, 2.81], "O71": [9.85, 5.92, 7.98], "O72": [3.28, 3.71, 2.51], "O73": [7.43, 0.41, 7.87], "O74": [9.67, 6.57, 1.18], "O75": [8.33, 7.39, 6.39], "O76": [7.07, 5.76, 8.03], "O77": [0.75, 3.31, 8.11], "O78": [4.43, 4.73, 8.86], "O79": [4.77, 5.8, 0.14], "O80": [2.07, 4.93, 6.65], "O81": [6.86, 10.19, 10.44], "O82": [9.73, 9.74, 6.96], "O83": [2.08, 0.24, 9.22], "O84": [9.32, 6.28, 3.92], "O85": [8.41, 3.87, 1.92], "O86": [2.13, 5.55, 0.95], "O87": [8.74, 1.76, 0.73], "O88": [8.11, 8.49, 2.66], "O89": [1.13, 9.77, 0.95], "O90": [5.97, 3.09, 6.9], "O91": [7.7, 9.79, 5.05], "O92": [1.84, 5.76, 9.33], "O93": [1.09, 8.53, 7.98], "O94": [2.3, 2.68, 4.87], "O95": [6.9, 0.36, 2.12], "O96": [0.58, 2.12, 0.19], "O97": [2.08, 1.26, 2.37], "O98": [9.89, 4.59, 10.34], "O99": [0.5, 7.74, 5.73], "O100": [5.18, 9.02, 3.98], "O101": [2.96, 7.53, 5.2], "O102": [1.43, 1.04, 6.93], "O103": [5.89, 2.27, 9.2], "O104": [5.72, 7.63, 9.23], "O105": [1.58, 5.5, 3.81], "O106": [10.02, 0.15, 2.51], "O107": [4.37, 0.39, 0.47], "O108": [6.69, 6.85, 4.54], "O109": [6.06, 3.04, 1.57], "O110": [4.11, 6.49, 2.99], "Al111": [1.72, 7.55, 1.11]}}, "gap_in_hse06_ev": 5.44, "gap_in_r2scan_ev": 4.34, "levels": [{"charges": "+3/+2", "above_valence_edge_in_hse06_ev": 3.76, "below_conduction_edge_in_hse06_ev": 1.67, "above_valence_edge_in_r2scan_ev": 2.7}, {"charges": "+2/+1", "above_valence_edge_in_hse06_ev": 3.7, "below_conduction_edge_in_hse06_ev": 1.74, "above_valence_edge_in_r2scan_ev": 2.94}, {"charges": "+3/+1", "above_valence_edge_in_hse06_ev": 3.73, "below_conduction_edge_in_hse06_ev": 1.71, "above_valence_edge_in_r2scan_ev": 2.82}], "vertical_levels": [{"from_charge": "+2", "to_charge": "+3", "above_valence_edge_in_hse06_ev": 1.26, "below_conduction_edge_in_hse06_ev": 4.18}, {"from_charge": "+1", "to_charge": "+2", "above_valence_edge_in_hse06_ev": 1.88, "below_conduction_edge_in_hse06_ev": 3.56}], "u_by_charge_in_hse06_ev": {"+2": -0.06}, "states_in_hse06": [{"charge": "+3", "unpaired_electrons": 0, "lowest_of_the_charges_tried_at_fermi_levels": "below 3.73 eV", "formation_energy_in_r2scan_ev": -6.01, "correction_included_in_hse06_ev": 2.0, "bonds_of_the_added_Al": "O at 1.81, O at 1.87, O at 1.91, O at 1.94, O at 1.97, O at 2.07 Å", "Al_atoms_that_moved_over_1.2_angstrom_and_may_have_moved_the_defect": 1, "unpaired_electrons_tried_in_either_method": [0], "starts": {"HSE06": 2, "r²SCAN": 7}, "largest_force_ev_per_angstrom": 0.013, "relaxed_positions_of_atoms_that_moved_over_0.15_angstrom": {"Al1": [9.99, 7.8, 7.04], "Al2": [8.51, 10.57, 3.63], "Al3": [8.17, 6.26, 5.14], "Al5": [5.66, 5.85, 3.58], "Al6": [1.67, 2.77, 6.56], "Al8": [-1.1, 7.83, 0.15], "Al10": [8.78, 3.06, 5.08], "Al12": [8.45, 6.18, 2.13], "Al13": [10.19, 0.52, 0.78], "Al14": [3.36, 4.98, 10.12], "Al18": [0.46, 10.38, 8.16], "Al21": [6.83, 4.42, 1.08], "Al27": [2.78, 10.07, -0.04], "Al36": [8.25, 10.14, 9.45], "Al37": [4.71, 9.99, 2.36], "Al38": [0.68, 5.73, 0.02], "O49": [6.67, 5.76, 2.16], "O50": [10.46, 3.43, 5.2], "O51": [4.41, 10.22, 8.93], "O53": [3.15, 8.95, 2.4], "O54": [8.35, 2.04, 3.66], "O56": [9.73, 0.91, 8.9], "O57": [4.93, 5.6, 5.89], "O58": [9.18, 9.57, 0.26], "O59": [5.55, 8.68, 1.32], "O60": [8.4, 8.27, 9.16], "O61": [3.06, 8.4, 10.56], "O66": [2.8, 3.53, 10.75], "O70": [0.96, 7.97, 2.79], "O74": [9.67, 6.19, 0.83], "O81": [6.82, 10.37, 10.51], "O82": [9.58, 9.59, 7.08], "O83": [1.94, 0.29, 9.07], "O84": [9.26, 6.29, 3.75], "O85": [8.42, 4.07, 1.81], "O86": [2.08, 6.07, 1.15], "O87": [8.85, 1.82, 0.84], "O88": [8.1, 7.81, 1.46], "O89": [1.33, 9.75, 0.98], "O95": [7.2, 0.27, 2.24], "O98": [10.03, 4.39, 10.2], "O102": [1.38, 0.97, 6.76], "O106": [10.05, 0.02, 2.6], "O107": [4.25, 0.52, 0.5], "O108": [6.71, 6.98, 4.46], "Al111": [1.82, 7.92, 1.19]}}, {"charge": "+2", "unpaired_electrons": 1, "carriers": "on or beside the defect", "formation_energy_in_r2scan_ev": -3.31, "correction_included_in_hse06_ev": 1.01, "bonds_of_the_added_Al": "O at 1.82, O at 1.85, O at 1.85, O at 1.92, O at 2.17 Å", "Al_atoms_that_moved_over_1.2_angstrom_and_may_have_moved_the_defect": 1, "atoms_with_most_spin": [{"atom": "Al42", "spin": 0.29, "from_the_added_atom_angstrom": 3.0, "bonds": "O at 1.78, O at 1.80, O at 1.84, O at 1.84 Å"}, {"atom": "Al111", "spin": 0.28}], "other_minima": [{"uncorrected_energy_over_this_in_hse06_ev": 0.16, "unpaired_electrons": 1, "carriers": "some trapped elsewhere in the film"}], "unpaired_electrons_tried_in_either_method": [1], "starts": {"HSE06": 2, "r²SCAN": 15}, "largest_force_ev_per_angstrom": 0.024, "relaxed_positions_of_atoms_that_moved_over_0.15_angstrom": {"Al2": [8.43, 10.63, 3.55], "Al5": [5.69, 5.81, 3.65], "Al6": [1.65, 2.7, 6.59], "Al8": [-0.5, 7.93, 1.27], "Al12": [8.45, 6.03, 2.31], "Al14": [3.26, 4.71, 10.31], "Al16": [2.02, 3.03, 1.47], "Al20": [1.11, 3.88, 4.1], "Al21": [6.6, 4.56, 1.0], "Al25": [1.93, 9.0, 5.85], "Al27": [2.6, 11.25, 0.25], "Al29": [4.9, 7.61, 10.91], "Al31": [1.26, 10.01, 2.8], "Al38": [0.64, 5.69, 0.06], "Al42": [2.78, 5.56, 2.44], "O45": [5.63, 4.05, 4.04], "O46": [1.91, 10.15, 4.48], "O49": [6.66, 5.82, 2.19], "O50": [10.42, 3.45, 5.28], "O54": [8.26, 2.08, 3.61], "O61": [3.26, 8.11, 10.53], "O62": [0.54, 3.47, 2.46], "O65": [0.83, 7.67, 10.82], "O66": [3.01, 2.97, 10.77], "O70": [0.73, 8.16, 2.7], "O74": [9.81, 6.1, 1.18], "O79": [4.84, 5.55, 0.21], "O80": [2.04, 5.07, 6.61], "O83": [2.09, 0.55, 9.22], "O85": [8.28, 4.08, 1.81], "O86": [2.06, 4.91, 0.88], "O88": [8.31, 7.86, 2.05], "O89": [1.36, 9.93, 0.94], "O93": [1.0, 8.53, 8.29], "O95": [7.1, 0.27, 2.16], "O97": [2.17, 1.38, 2.26], "O98": [9.92, 4.43, 10.24], "Al111": [2.22, 8.22, 1.13]}}, {"charge": "+1", "unpaired_electrons": 0, "carriers": "on or beside the defect", "lowest_of_the_charges_tried_at_fermi_levels": "above 3.73 eV", "formation_energy_in_r2scan_ev": -0.36, "correction_included_in_hse06_ev": 0.29, "bonds_of_the_added_Al": "O at 1.85, O at 1.90, O at 1.91, O at 2.17, O at 2.24, Al at 2.64 Å", "Al_atoms_that_moved_over_1.2_angstrom_and_may_have_moved_the_defect": 1, "unpaired_electrons_tried_in_either_method": [0, 2], "starts": {"HSE06": 1, "r²SCAN": 28}, "largest_force_ev_per_angstrom": 0.026, "relaxed_positions_of_atoms_that_moved_over_0.15_angstrom": {"Al2": [8.43, 10.61, 3.53], "Al5": [5.75, 5.77, 3.63], "Al6": [1.65, 2.73, 6.57], "Al8": [-0.47, 7.93, 1.25], "Al12": [8.47, 6.01, 2.29], "Al14": [3.25, 4.65, 10.3], "Al15": [7.35, 9.1, 1.22], "Al16": [2.03, 3.02, 1.45], "Al17": [3.81, 7.98, 3.71], "Al21": [6.59, 4.55, 0.98], "Al25": [1.93, 8.97, 5.83], "Al27": [2.61, 11.17, 0.26], "Al29": [4.87, 7.58, 10.91], "Al30": [5.76, 5.66, 9.24], "Al31": [1.27, 9.97, 2.78], "Al38": [0.65, 5.67, 0.05], "Al42": [2.78, 5.67, 2.36], "Al43": [4.73, 3.03, 8.14], "O45": [5.65, 4.03, 4.06], "O46": [1.88, 10.14, 4.48], "O49": [6.69, 5.81, 2.17], "O50": [10.44, 3.44, 5.26], "O54": [8.25, 2.06, 3.61], "O61": [3.27, 8.16, 10.47], "O62": [0.53, 3.43, 2.46], "O65": [0.83, 7.65, 10.78], "O66": [3.01, 2.9, 10.75], "O70": [0.67, 8.16, 2.72], "O74": [9.84, 6.1, 1.17], "O78": [4.39, 4.57, 8.86], "O79": [4.85, 5.52, 0.2], "O83": [2.08, 0.53, 9.21], "O85": [8.29, 4.06, 1.79], "O86": [2.01, 4.79, 0.82], "O88": [8.32, 7.84, 2.02], "O89": [1.34, 9.92, 0.93], "O93": [0.99, 8.53, 8.26], "O95": [7.09, 0.25, 2.15], "O97": [2.17, 1.36, 2.24], "O98": [9.88, 4.44, 10.21], "O104": [5.71, 7.48, 9.27], "O110": [4.21, 6.35, 3.24], "Al111": [2.3, 7.99, 1.2]}}]}